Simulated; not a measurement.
{"formula": "SrY4Si3O13", "space_group": "P6_3", "property": "second-order optical susceptibility", "method": {"name": "r²SCAN perturbation theory to third order, for the electrons at low frequency with the ions held", "program": "The DFT code, with our own scripts for the figures over directions", "known_error": "In our tests on 17 crystals with gaps over 1.5 eV in r²SCAN, a main entry was typically 15% from the one measured with infrared light and at worst 3 times it, in NaNO₂, and small entries were far rougher."}, "notes": ["The response has local fields but no excitons, and keeps r²SCAN's own gap, which is about 5.5 eV on its k-mesh, though a mesh can miss the band edges.", "d is half of χ⁽²⁾, in Voigt's notation with x along a and z along c. Symmetry, and Kleinman's at low frequency, gives the entries that aren't listed, and all change sign in the inverted crystal.", "A powder's d is Kurtz and Perry's root mean square over orientations, which ignores phase matching. The largest d is a size, without its sign.", "Miller's ratio is the powder's d over the cube of the mean linear susceptibility.", "The remaining notes are on the crystal's structure and ground state.", "The gap in r²SCAN is typically 20 to 30% too narrow, by our tests."], "caution": "Some of these results are doubtful; see the notes after them.", "structure": {"cell": {"a": 9.363, "c": 6.901}, "sites": [["Sr", "2b", "1/3", "2/3", -0.0001], ["Y", "2b", "1/3", "2/3", 0.5007], ["Y", "6c", 0.0052, 0.2368, 0.752], ["Si", "6c", 0.0254, 0.3932, 0.2482], ["O", "2a", 0, 0, 0.2385], ["O", "6c", 0.0796, 0.3227, 0.4335], ["O", "6c", 0.0994, 0.3447, 0.0618], ["O", "6c", 0.1171, 0.5929, 0.2739], ["O", "6c", 0.1726, 0.6944, 0.7284]], "relaxed_in": "r²SCAN", "starting_structure": "a guess, made by putting other elements into another crystal's structure, and relaxing or resizing it with learned potentials"}, "values": {"powder_d_pm_per_V": 0.12, "largest_d_with_pump_and_harmonic_polarised_alike_pm_per_V": 0.13, "light_polarised_for_that_d": "at θ = 59° from z, at any φ", "d_pm_per_V": {"d31": 0.13, "d33": -0.11}, "refractive_indices_for_light_polarised": {"across c": 1.845, "along c": 1.83}, "miller_ratio_pm_per_V": 0.009}, "ground_state": {"method": "r²SCAN", "program": "dft", "energy_above_hull_meV_per_atom": 0, "magnetic_order": "none"}, "notes_on_the_results": {"notes": ["A polar vibration, at 12i cm⁻¹, is too near zero to tell whether the crystal would distort."]}, "run_times": {"this_property": ["r²SCAN DFPT Raman tensors and χ⁽²⁾ with their ground state (42 atoms, 12 k-points, further k-points of its own for the field's response): 2.8 min on 16 vCPUs (Intel Xeon)."]}}